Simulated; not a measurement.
{"formula": "MgMnGaO4", "space_group": "P4_122", "property": "piezoelectric response", "method": {"name": "r²SCAN+U (U = 1.7 eV on Mn), from the Berry phases and stresses of strained cells, the Born charges and the vibrations at Γ, at 0 K, with those charges from Berry phases, and with the electronic permittivity in HSE06, in its magnetic order and averaged over that order's domains", "program": "dft", "known_error": "In our tests of r²SCAN on three crystals like wurtzite, d₃₃ was 2 to 20% from the measured one, and a soft crystal's coefficients, or those whose electrons' and atoms' parts largely cancel, can be much further off; none of those tests was on a magnet."}, "notes": ["Perturbation theory here doesn't take r²SCAN with spin, so the electronic permittivity, on which k² and g rest in part, is HSE06's. In our tests HSE06's electronic permittivity was 5% below the measured one in MnO, and 7 to 25% below PBEsol+U's in four oxides.", "The coefficients are the independent ones of one structural domain, in Voigt's notation, with x along a and y in the plane of a and b. e is for a held strain, and d for a free crystal. Both change sign in the inverted crystal.", "The remaining notes are on the crystal's structure and ground state.", "In our tests on oxides, the gap in r²SCAN with a U missed measured ones by 0.5 eV on average, and was about as often too wide as too narrow.", "r²SCAN+U can choose the wrong magnetic order, or give one to a crystal that really has none."], "caution": "Some of these results are doubtful; see the notes after them.", "values": {"largest_longitudinal_e_C_per_m2": 0.0, "largest_longitudinal_d_pC_per_N": 0.0, "largest_shear_d_pC_per_N": 0.0, "size_of_hydrostatic_d_pC_per_N": 0.0, "largest_longitudinal_g_mV_m_per_N": 0.0, "largest_thickness_coupling_k2_percent": 0.0, "largest_shear_thickness_coupling_k2_percent": 0.0, "largest_clamped_film_e31f_C_per_m2": 0.0, "largest_harvesting_figure_GPa": 0.0, "e_C_per_m2": {"e14": 0.0}, "d_pC_per_N": {"d14": 0.0}, "elastic_constants_GPa": {"C11": 350, "C12": 91.2, "C13": 127, "C33": 240, "C44": 100, "C66": 60.1}}, "structure": {"cell": {"a": 5.77, "c": 8.703}, "sites": [["Mg", "4a", 0, 0.2451, 0], ["Mn", "4b", 0.5, 0.2436, 0], ["Ga", "4c", 0.2568, 0.2568, 0.375], ["O", "8d", 0.0077, 0.2583, 0.752], ["O", "8d", 0.2587, 0.4802, 0.0008]], "relaxed_in": "r²SCAN+U (U = 1.7 eV on Mn)", "starting_structure": "a calculated one from the Open Quantum Materials Database"}, "ground_state": {"method": "r²SCAN+U", "program": "dft", "energy_above_hull_meV_per_atom": 10, "magnetic_order": "antiferromagnetic"}, "notes_on_the_results": {"notes": ["Its symmetry allows a shear response alone, and no longitudinal one. Of e₁₄, 0.00 comes from the electrons with the atoms held, and 0.00 from the atoms' shifts.", "A plate's most nearly longitudinal thickness vibration has a coupling k² of under 0.1%, however the plate is cut. A shear thickness vibration's k² is under 0.1% in any cut.", "In a film that its substrate holds in the plane, the transverse coefficient e₃₁,f, which is the charge on its faces for a stretch in the plane, is up to 0.00 C/m² in size, with the film's normal along (x, y, z) = (0.36, 0.92, 0.14). The harvesting figure e₃₁,f²/ε is under 0.1 GPa.", "The largest shear coefficient of any cut is 0.0 pC/N in size, with the field along any direction normal to c, and the shear in the plane normal to the field. The crystal isn't polar, so an equal pressure on all sides gives no polarisation.", "No total e here reaches 0.1 C/m², and two programs' values can differ by 0.02 C/m², so e and the figures that follow from it are rough.", "For comparison, the crystal was relaxed again and calculated wholly in PBEsol, with a U of 3.9 eV on Mn. Its volume there is 0.4% larger. Its gap on the k-mesh is then 1.36 eV. That gives a largest longitudinal e of 0.00 C/m² and d of 0.0 pC/N. That relaxation, and any run in PBEsol with phonons or Berry phases, count in this record's times, but not in its values.", "The remaining notes are on the crystal's structure and ground state.", "In rougher runs, whose k-points may differ, another magnetic order lies only 1.9 meV per Mn above the one that is given, and has a gap in r²SCAN+U that is about 0.5 eV narrower."]}, "run_times": {"this_property": ["r²SCAN+U finite-difference Γ-point phonons with their ground state (56 atoms, 36 k-points, spin-polarised): 30 min on 16 vCPUs (AMD EPYC).", "r²SCAN+U single point with Berry-phase polarisation, 50 runs (56 atoms, 4×4×4 k-mesh, spin-polarised): 53 s to 2.4 min each on 16 vCPUs, summing to 93 min.", "HSE06 single point (56 atoms, 8 k-points, spin-polarised): 17 min on 16 vCPUs (AMD EPYC).", "HSE06 DFPT permittivity and Born charges with their ground state (56 atoms, 8 k-points, further k-points of its own for the field's response, spin-polarised): 12 min on 32 vCPUs (AMD EPYC).", "PBEsol+U single point, 3 runs (56 atoms, spin-polarised): from 18 s (3×3×3 k-mesh) to 48 s (96 k-points) on 16 vCPUs (AMD EPYC), summing to 85 s.", "PBEsol+U search for the lowest filling of the orbitals (56 atoms, 4 k-points, spin-polarised, light settings): 51 s on 4 vCPUs (AMD EPYC).", "PBEsol+U relaxation (56 atoms, 3×3×3 k-mesh, spin-polarised, 5 steps): 38 s on 16 vCPUs (AMD EPYC).", "PBEsol+U single point with band energies, 3 runs (56 atoms, 96 k-points, spin-polarised): from 66 s (bands at 10 k-points) to 84 s (bands at 42 k-points) on 16 vCPUs (AMD EPYC), summing to 3.7 min.", "PBEsol+U DFPT Γ-point phonons, permittivity and Born charges with their ground state (56 atoms, 36 k-points, further k-points of its own for the field's response, spin-polarised): 15 min on 16 vCPUs (AMD EPYC).", "PBEsol+U single point with Berry-phase polarisation, 7 runs (56 atoms, 4×4×4 k-mesh, spin-polarised): 32 to 54 s each on 16 vCPUs (AMD EPYC), summing to 5.4 min.", "Together these used 51 vCPU-hours."]}}